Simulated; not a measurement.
{"material": "amorphous Al₀.₈Dy₀.₂O₁.₅ on Ge", "family": "amorphous insulators on silicon, germanium and other cubic channels", "design": {"channel": "Ge", "host": "Al", "guest": "Dy", "share": 0.2, "nitrogen": 0}, "what": "one cell of amorphous Al₀.₈Dy₀.₂O₁.₅", "formula": "Al37Dy9O69", "method": "Quenched from the melt with the learned potential PET-MAD, which also gave the vibrations, and relaxed with its cell in r²SCAN (our DFT code). The gap with vibrations is from one snapshot, so its difference from the gap at rest is noisy. A gap is at Γ. It passes over one filled level for every 20 anions, and up to as many empty ones that are spread over fewer than ten atoms. Our DFT code is version 0.2.0, and VASP is version 6.6.1, in our patched build r10. PET-MAD gives forces in two ways, as the gradient of its energy and by a quicker direct prediction, which needn't agree with it. This cell was quenched with the gradient, and the glasses in the method's own check against measurements with the direct forces. The optical permittivity is from r²SCAN in VASP.", "check_against_measurements": {"summary": "This method failed its check, against internal photoemission from one group on 12 channels and photoemission from seven groups on silicon. Between channels, a change in the insulator's conduction edge over the channel's valence edge was 0.68 eV off (root mean square), where 0.5 was allowed and predicting no change gives 0.70. A change of insulator was 0.69 eV off for electrons, against 0.64, and 0.87 for holes, against 0.92. Without silica, both were about twice as far off as predicting no change. Against internal photoemission, the conduction edges of insulators other than silica lay 0.5 eV too low on silicon, on average, and 0.5 eV too high on germanium. Barriers for holes were 0.7 eV too high on average, and Al₂O₃'s and HfO₂'s on silicon 0.9 to 2.3 eV too high. Nine of the alloy channels weren't compared, SiGe among them. The channel's gap, which the barrier for electrons subtracts, is unchecked, as are the density, the permittivity and the bonds.", "properties": {}}, "known_limit": "Where our DFT code holds a lanthanide's 4f shell in the core, it uses pslibrary's PAW files with an added f projector. That projector was set by agreement with VASP, so a repeat in VASP isn't wholly independent.", "caveats": ["The learned potential treated Dy as Y. DFT has Dy with its 4f shell in the core, so the edges leave out any 4f levels.", "By our own rule, a cell is partly crystallised if its cations' strongest Bragg peak is over half a perfect crystal's. Glassy ones have 0.15 to 0.4 of it, and some lie between.", "The hybrid's gaps of these glasses can miss those of real films by about 2 eV either way. Silica's is 9.9 eV against a measured 8.9 (Afanas'ev and Stesmans, 2000)."], "quench_ps": 14.1, "partly_crystallised": false, "density_g_cm3": 4.213, "optical_permittivity_zz": 2.917, "gap_ev": {"r2scan": 4.303, "hse06": 5.372, "dielectric_dependent_pbe0": 7.027, "dielectric_dependent_pbe0_with_vibrations": 6.81}, "cations": {"Al": {"anions_around": 4.297, "median_bond_angstrom": 1.794}, "Dy": {"anions_around": 6.889, "median_bond_angstrom": 2.321}}, "largest_force_left_ev_angstrom": 0.054, "structure_from_learned_potential": {"lattice_angstrom": [[11.201, 0.0, 0.0], [0.0, 11.201, 0.0], [0.0, 0.0, 11.201]], "sites_fractional": [["O", 0.6193, 0.667, 0.5031], ["Al", 0.0422, 0.0505, 0.6415], ["O", 0.3501, 0.7398, 0.1191], ["O", 0.9739, 0.4869, 0.566], ["Al", 0.26, 0.2023, 0.9886], ["O", 0.8981, 0.7707, 0.8521], ["Dy", 0.2428, 0.7721, 0.2988], ["Dy", 0.9714, 0.6125, 0.7232], ["Al", 0.1297, 0.0665, 0.1365], ["O", 0.2536, 0.5755, 0.2599], ["O", 0.1236, 0.953, 0.553], ["Al", 0.4327, 0.1201, 0.6007], ["O", 0.3498, 0.1688, 0.8532], ["Al", 0.6607, 0.1631, 0.2139], ["O", 0.1887, 0.9263, 0.1711], ["Dy", 0.25, 0.2924, 0.7065], ["Al", 0.7897, 0.1202, 0.6699], ["Al", 0.6678, 0.4763, 0.8515], ["O", 0.915, 0.2907, 0.4742], ["Al", 0.2712, 0.5753, 0.7317], ["O", 0.3268, 0.7007, 0.465], ["O", 0.1346, 0.4728, 0.0918], ["O", 0.4967, 0.6211, 0.3253], ["O", 0.7185, 0.1095, 0.3497], ["O", 0.9936, 0.1404, 0.1547], ["Al", 0.7693, 0.8495, 0.8191], ["O", 0.4793, 0.8416, 0.3096], ["O", 0.2816, 0.1347, 0.5693], ["Al", 0.97, 0.7334, 0.9925], ["O", 0.2964, 0.957, 0.3847], ["O", 0.8274, 0.1546, 0.9586], ["Al", 0.0994, 0.522, 0.2424], ["O", 0.2803, 0.4623, 0.6196], ["O", 0.8975, 0.8407, 0.12], ["O", 0.6919, 0.5087, 0.25], ["O", 0.876, 0.6185, 0.0808], ["O", 0.4823, 0.0108, 0.7083], ["Al", 0.7787, 0.6677, 0.4816], ["Al", 0.3972, 0.0127, 0.8476], ["O", 0.5022, 0.553, 0.1025], ["O", 0.4878, 0.8211, 0.5806], ["Al", 0.9387, 0.8035, 0.27], ["Al", 0.2008, 0.2688, 0.292], ["O", 0.7105, 0.4636, 0.0049], ["Al", 0.4278, 0.2441, 0.1856], ["Al", 0.8554, 0.9048, 0.5087], ["Dy", 0.6003, 0.3614, 0.6265], ["O", 0.8979, 0.0467, 0.572], ["O", 0.5773, 0.2996, 0.1701], ["O", 0.9423, 0.359, 0.9983], ["O", 0.2349, 0.188, 0.1521], ["Al", 0.4899, 0.2417, 0.9043], ["O", 0.1277, 0.1446, 0.3607], ["O", 0.9205, 0.9272, 0.3664], ["Al", 0.2046, 0.0529, 0.4613], ["Al", 0.9708, 0.3362, 0.6301], ["O", 0.8223, 0.7074, 0.3317], ["O", 0.1498, 0.0738, 0.9758], ["O", 0.7202, 0.9038, 0.9535], ["O", 0.4875, 0.1039, 0.2303], ["Al", 0.6148, 0.5299, 0.391], ["Al", 0.8698, 0.5016, 0.9691], ["O", 0.0147, 0.5847, 0.921], ["Al", 0.8852, 0.2352, 0.0836], ["Al", 0.2663, 0.8576, 0.0492], ["O", 0.9409, 0.4962, 0.2852], ["O", 0.0153, 0.0144, 0.7897], ["O", 0.1359, 0.399, 0.3451], ["O", 0.1236, 0.8202, 0.9669], ["Dy", 0.915, 0.1446, 0.3429], ["O", 0.444, 0.2637, 0.6562], ["Dy", 0.2806, 0.817, 0.6296], ["O", 0.5846, 0.3437, 0.8383], ["Al", 0.1321, 0.951, 0.8724], ["Al", 0.6011, 0.9127, 0.6569], ["O", 0.3962, 0.2889, 0.0314], ["Dy", 0.3147, 0.5445, 0.0659], ["O", 0.7372, 0.9913, 0.7448], ["O", 0.8547, 0.2544, 0.715], ["O", 0.1569, 0.6793, 0.6947], ["Al", 0.5084, 0.7037, 0.1839], ["O", 0.646, 0.7619, 0.1487], ["Al", 0.4391, 0.9927, 0.3308], ["Al", 0.5452, 0.6788, 0.6745], ["O", 0.2597, 0.9457, 0.7805], ["Al", 0.6465, 0.0724, 0.473], ["O", 0.074, 0.2061, 0.6548], ["Al", 0.7005, 0.0602, 0.9665], ["O", 0.0616, 0.705, 0.2646], ["O", 0.5597, 0.1054, 0.9217], ["O", 0.5223, 0.4311, 0.4655], ["O", 0.3713, 0.946, 0.9836], ["Al", 0.8251, 0.5873, 0.2251], ["O", 0.3946, 0.6723, 0.7242], ["O", 0.8164, 0.5139, 0.8182], ["Al", 0.6164, 0.4476, 0.1274], ["O", 0.7663, 0.5089, 0.465], ["O", 0.3515, 0.316, 0.3023], ["O", 0.6958, 0.9313, 0.5224], ["O", 0.6001, 0.5399, 0.723], ["Dy", 0.3305, 0.4862, 0.4214], ["O", 0.7013, 0.0342, 0.1266], ["O", 0.8667, 0.7591, 0.5723], ["Al", 0.1063, 0.4492, 0.9277], ["O", 0.4935, 0.0617, 0.4658], ["O", 0.1658, 0.2978, 0.912], ["Al", 0.7378, 0.8756, 0.1064], ["O", 0.0433, 0.4046, 0.7673], ["O", 0.252, 0.5139, 0.8769], ["O", 0.7989, 0.2527, 0.2069], ["Al", 0.9104, 0.4407, 0.4301], ["O", 0.6462, 0.7841, 0.7417], ["Dy", 0.9912, 0.2141, 0.8559], ["Al", 0.4836, 0.7436, 0.4371], ["O", 0.6663, 0.1717, 0.5899]]}, "structure_after_r2scan": {"lattice_angstrom": [[11.336, 0.073, 0.142], [0.073, 10.905, 0.04], [0.142, 0.04, 11.369]], "sites_fractional": [["O", 0.6306, 0.6719, 0.4666], ["Al", 0.039, 0.0434, 0.6436], ["O", 0.3511, 0.7383, 0.1223], ["O", 0.9692, 0.4882, 0.5583], ["Al", 0.2579, 0.2071, 0.9883], ["O", 0.8965, 0.7714, 0.8501], ["Dy", 0.2503, 0.772, 0.2991], ["Dy", 0.9717, 0.6077, 0.7184], ["Al", 0.1301, 0.0663, 0.1343], ["O", 0.258, 0.5726, 0.2633], ["O", 0.1245, 0.9494, 0.5521], ["Al", 0.4282, 0.1196, 0.5975], ["O", 0.3533, 0.1693, 0.8584], ["Al", 0.6649, 0.1681, 0.2162], ["O", 0.1911, 0.9239, 0.1697], ["Dy", 0.2442, 0.2938, 0.7063], ["Al", 0.7881, 0.1201, 0.6679], ["Al", 0.668, 0.4767, 0.8473], ["O", 0.9198, 0.2826, 0.4727], ["Al", 0.2652, 0.5795, 0.7463], ["O", 0.3308, 0.6995, 0.4685], ["O", 0.1357, 0.4747, 0.1017], ["O", 0.4882, 0.6111, 0.3213], ["O", 0.7177, 0.1167, 0.352], ["O", 0.9942, 0.1389, 0.1561], ["Al", 0.7657, 0.8509, 0.8243], ["O", 0.4784, 0.8385, 0.3117], ["O", 0.2808, 0.1368, 0.5646], ["Al", 0.9683, 0.7343, 0.9881], ["O", 0.2981, 0.9591, 0.3857], ["O", 0.834, 0.1586, 0.9619], ["Al", 0.1022, 0.5272, 0.2501], ["O", 0.2855, 0.4695, 0.6312], ["O", 0.9019, 0.8405, 0.1205], ["O", 0.6939, 0.5088, 0.2433], ["O", 0.8722, 0.6171, 0.0758], ["O", 0.477, 0.0085, 0.7066], ["Al", 0.7834, 0.66, 0.4709], ["Al", 0.3809, 0.007, 0.8371], ["O", 0.5079, 0.5568, 0.0977], ["O", 0.4956, 0.8052, 0.5885], ["Al", 0.9447, 0.8029, 0.2677], ["Al", 0.1995, 0.2711, 0.2903], ["O", 0.7117, 0.4582, 0.9976], ["Al", 0.4309, 0.2451, 0.1831], ["Al", 0.8533, 0.9008, 0.5079], ["Dy", 0.5921, 0.3644, 0.6259], ["O", 0.898, 0.0394, 0.5761], ["O", 0.5778, 0.3015, 0.1681], ["O", 0.9489, 0.363, 0.9973], ["O", 0.2296, 0.1918, 0.1486], ["Al", 0.4895, 0.2435, 0.908], ["O", 0.1266, 0.1437, 0.3579], ["O", 0.9201, 0.9269, 0.3664], ["Al", 0.2022, 0.0555, 0.4612], ["Al", 0.9711, 0.3331, 0.6227], ["O", 0.8324, 0.7033, 0.3248], ["O", 0.1516, 0.0734, 0.9759], ["O", 0.7286, 0.9077, 0.9599], ["O", 0.4887, 0.1031, 0.2316], ["Al", 0.6169, 0.5276, 0.3833], ["Al", 0.8671, 0.5028, 0.9623], ["O", 0.012, 0.5827, 0.9174], ["Al", 0.8906, 0.2369, 0.0844], ["Al", 0.2643, 0.8517, 0.047], ["O", 0.9438, 0.4901, 0.2807], ["O", 0.0119, 0.0141, 0.7927], ["O", 0.1359, 0.4017, 0.3533], ["O", 0.1213, 0.8179, 0.9682], ["Dy", 0.9146, 0.1412, 0.3394], ["O", 0.4386, 0.264, 0.6551], ["Dy", 0.2759, 0.816, 0.6261], ["O", 0.5753, 0.3504, 0.8344], ["Al", 0.1273, 0.951, 0.8735], ["Al", 0.6035, 0.9122, 0.6604], ["O", 0.3929, 0.2965, 0.0332], ["Dy", 0.3211, 0.5358, 0.0747], ["O", 0.7332, 0.9906, 0.7436], ["O", 0.8546, 0.2539, 0.7123], ["O", 0.1535, 0.6829, 0.6974], ["Al", 0.5094, 0.7038, 0.1857], ["O", 0.6464, 0.7631, 0.1518], ["Al", 0.4406, 0.9935, 0.334], ["Al", 0.5288, 0.6882, 0.7042], ["O", 0.2483, 0.9526, 0.7726], ["Al", 0.6461, 0.0754, 0.4739], ["O", 0.0742, 0.2009, 0.6505], ["Al", 0.7073, 0.067, 0.9764], ["O", 0.0689, 0.7036, 0.2677], ["O", 0.5716, 0.1167, 0.9362], ["O", 0.5232, 0.4291, 0.4633], ["O", 0.3677, 0.9318, 0.9684], ["Al", 0.8291, 0.5818, 0.2205], ["O", 0.3815, 0.6846, 0.7485], ["O", 0.8149, 0.5151, 0.8144], ["Al", 0.621, 0.4505, 0.1228], ["O", 0.7663, 0.4974, 0.4566], ["O", 0.3491, 0.3166, 0.2966], ["O", 0.6958, 0.9318, 0.5254], ["O", 0.598, 0.5471, 0.7222], ["Dy", 0.3349, 0.4864, 0.4238], ["O", 0.7086, 0.0363, 0.1331], ["O", 0.8644, 0.7507, 0.5659], ["Al", 0.1068, 0.4531, 0.947], ["O", 0.4952, 0.0597, 0.4672], ["O", 0.1641, 0.3013, 0.9085], ["Al", 0.7425, 0.8744, 0.1102], ["O", 0.0426, 0.403, 0.753], ["O", 0.2477, 0.5209, 0.8911], ["O", 0.8008, 0.2579, 0.2048], ["Al", 0.9127, 0.4352, 0.4253], ["O", 0.6372, 0.788, 0.7592], ["Dy", 0.9887, 0.2203, 0.8499], ["Al", 0.488, 0.7372, 0.4377], ["O", 0.6668, 0.1745, 0.5898]]}, "run_times": ["r²SCAN and HSE06 on the channel's crystal in our DFT code (8 atoms): 44 s on 16 vCPUs (Intel Xeon).", "melt and quench of the insulator on the channel with PET-MAD, 10 runs (244 atoms): 864 to 1,401 s each on 16 vCPUs (AMD EPYC).", "r²SCAN relaxation of the stack in our DFT code, 10 runs (244 atoms): 256 to 697 s each on 16 vCPUs (AMD EPYC, Intel Xeon).", "melt, quench and vibrations of the glass with PET-MAD, on its energy's gradient, 6 runs (115 atoms): 3,983 to 4,101 s each on 4 vCPUs (AMD EPYC).", "r²SCAN relaxation of the glass in our DFT code, 6 runs (115 atoms): 103 to 271 s each on 16 vCPUs (AMD EPYC, Intel Xeon).", "levels of the glass in our DFT code, once with HSE06 and twice with dielectric-dependent PBE0, 6 runs (115 atoms): 166 to 311 s each on 16 vCPUs (AMD EPYC, Intel Xeon)."]}